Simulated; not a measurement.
{"material": "amorphous Sn₆₂In₂₁Ga₁₇ oxide", "family": "amorphous oxide semiconductors", "design": {"base": "Sn", "second": "Ga", "second_percent": 17, "third": "In", "third_percent": 21, "fourth": null, "fourth_percent": 0}, "nominal_atomic_percent": {"Ga": 6.05, "In": 7.47, "O": 64.41, "Sn": 22.06}, "method": "One cell of this glass, which learned potentials quenched from the melt and DFT then relaxed. One cell's values scatter about the glass's. Springs kept the hot anions from pairing. So fast a quench leaves more disorder than a real glass has, and the composition may really crystallise or unmix. VASP then calculated the cells in r²SCAN+rVV10 at one k-point, without spin. A cell counts as relaxed if no force is over 0.15 eV/Å. A learned potential proposes how the ions follow a strain or a field, and directions in which it slides are pinned. That can leave one cell's modulus a fifth too high. The moduli are Voigt's averages, an upper bound. Neighbours are counted within 1.32 times the cation's usual distance to its three nearest anions, and their means are over the cations. The mean bond length averages each kind of bond's median. The formation energy is from the elements' crystals and molecules, whose runs had their own cutoff and k-meshes, with no correction. The electrons' responses are plain r²SCAN's. ε∞ is from our DFT code, by perturbation theory on a 3×3×3 mesh, with the cells as VASP had relaxed them. The ions' part of κ is VASP's, with Born charges from a finite field at one k-point. The spectrum is VASP's, of independent electrons on a 3×3×3 mesh, with the empty bands raised by HSE06's shift. Tauc's line is fitted where α is 30,000 to 200,000 per cm, and no gap is given where it ends well below the cells' lowest transitions. The index is at 633 nm, from our DFT code's ε∞, with that spectrum's dispersion.", "check_against_measurements": {"summary": "Against measurements on dense films and bulk glasses of oxides and oxynitrides, this method's mean error, and its root-mean-square error in a change, were: density 1% low and 5% (45 cases); Young's modulus 18% low and 21% (29 cases); index 1% high and 3% (34 cases); dielectric constant κ 3% low and 37% (76 cases); Tauc gap 13% low and 23% (31 cases, and 1 with no value). Over amorphous materials of all sorts, they were 1% high and 2% for 50 bond lengths, and 1% high and 13% for 53 coordination numbers. No formation energy or thermal conductivity was compared. Those cases had ε∞ from VASP's finite field at one k-point, so the index and κ with our DFT code's ε∞ haven't been compared with measurements.", "properties": {"density": {"bar": "met", "least_change_taken_as_resolved": "12%"}, "Young's modulus": {"bar": "missed, with an error in a change of 21% (23% among films), against a bar of 11% and 64% for predicting no change", "least_change_taken_as_resolved": "26%"}, "refractive index": {"bar": "missed, with an error in a change of 4.1% among films, against a bar of 3.5% and 19% for predicting no change", "least_change_taken_as_resolved": "7%"}, "dielectric constant κ": {"bar": "missed, with an error in a change of 37% (45% among films), against a bar of 15% and 90% for predicting no change", "least_change_taken_as_resolved": "57%"}, "mean bond length": {"bar": "missed, with an error in a change of 2.7% among films, against a bar of 2% and 22% for predicting no change", "least_change_taken_as_resolved": "4%"}, "mean coordination number": {"bar": "missed, with an error in a change of 13% (15% among films), against a bar of 10% and 69% for predicting no change", "least_change_taken_as_resolved": "17%"}}}, "atoms_in_the_cell": {"Ga": 6, "In": 8, "O": 65, "Sn": 22}, "density_g_per_cm3": 6.506, "youngs_modulus_gpa": 132.028, "mean_coordination": 5.611, "mean_bond_length_angstrom": 2.061, "formation_energy_ev_per_atom": -1.793, "static_dielectric_constant": 14.763, "refractive_index": 2.134, "bulk_modulus_gpa": 103.75, "shear_modulus_gpa": 51.257, "electronic_dielectric_constant": 4.298, "hse06_gap_between_levels_at_gamma_ev": 2.013, "failures": [], "structure_from_the_learned_potential": {"cubic_cell_side_angstrom": 10.832, "positions_angstrom": {"Ga": [[1.962, 1.928, 1.681], [3.239, 6.673, 4.243], [9.866, 1.326, 7.461], [3.806, 6.838, 9.13], [9.061, 6.189, 0.104], [9.862, 9.245, 5.807]], "In": [[2.272, 6.49, 1.211], [3.829, 3.07, 4.295], [5.826, 7.091, 0.804], [2.004, 0.959, 9.099], [6.409, 6.441, 7.503], [10.042, 6.18, 7.438], [1.997, 4.913, 6.728], [0.841, 8.928, 2.792]], "O": [[6.568, 1.159, 6.226], [0.391, 5.491, 0.504], [5.949, 5.204, 1.81], [5.44, 0.26, 3.454], [10.547, 4.98, 5.721], [2.463, 9.304, 5.007], [5.116, 9.852, 5.987], [8.044, 1.777, 9.483], [5.762, 3.688, 9.942], [6.085, 1.868, 0.889], [0.887, 2.997, 0.572], [3.898, 7.792, 0.525], [5.037, 10.386, 0.175], [2.705, 0.263, 7.229], [2.005, 3.748, 5.045], [7.989, 4.716, 4.84], [8.074, 9.317, 5.04], [10.75, 10.293, 4.259], [9.155, 2.16, 4.453], [9.765, 7.177, 9.54], [1.786, 7.014, 3.112], [6.372, 8.806, 2.033], [7.713, 10.549, 0.129], [2.778, 9.925, 2.47], [3.6, 2.656, 2.216], [8.132, 10.662, 2.769], [2.116, 9.646, 9.48], [8.987, 4.361, 10.373], [9.026, 10.603, 6.96], [0.795, 7.546, 7.852], [6.415, 3.743, 7.408], [4.577, 7.803, 3.731], [0.62, 9.759, 6.694], [9.881, 9.717, 9.698], [7.742, 7.544, 0.122], [7.688, 8.174, 7.569], [8.88, 5.547, 1.833], [0.87, 1.81, 3.283], [4.834, 1.399, 8.566], [3.627, 5.227, 8.062], [3.329, 0.937, 4.746], [0.598, 4.655, 8.265], [2.37, 6.728, 5.841], [2.701, 2.948, 9.127], [7.517, 6.821, 3.705], [5.599, 6.622, 9.477], [9.204, 2.115, 1.409], [9.843, 7.385, 5.651], [6.709, 10.164, 8.634], [8.197, 5.537, 8.092], [4.04, 2.834, 6.474], [8.865, 2.847, 7.147], [4.071, 5.125, 3.695], [5.959, 3.291, 4.261], [3.89, 8.187, 7.914], [10.624, 4.45, 3.229], [0.423, 1.777, 6.242], [1.256, 8.424, 0.787], [2.464, 0.788, 0.33], [10.734, 1.378, 9.124], [2.101, 6.588, 9.845], [9.817, 7.89, 2.963], [10.645, 10.743, 1.428], [3.309, 4.771, 0.402], [5.475, 6.11, 5.793]], "Sn": [[9.454, 6.017, 4.055], [6.106, 5.393, 4.048], [10.056, 3.964, 1.343], [7.075, 9.998, 6.62], [9.816, 0.886, 2.993], [1.528, 0.288, 5.463], [0.099, 3.235, 4.8], [4.509, 0.889, 6.547], [8.089, 8.828, 9.462], [1.611, 4.451, 9.99], [7.9, 3.696, 8.824], [3.112, 9.692, 0.481], [6.238, 0.868, 9.86], [9.565, 0.699, 10.694], [6.338, 0.017, 1.765], [4.933, 3.647, 1.004], [4.183, 9.702, 3.994], [2.273, 8.478, 6.878], [4.561, 3.483, 8.31], [7.448, 2.914, 5.619], [7.979, 8.658, 3.172], [0.633, 8.263, 9.713]]}}, "structure_relaxed_by_dft": {"cubic_cell_side_angstrom": 10.839, "positions_angstrom": {"Ga": [[1.965, 1.921, 1.687], [3.242, 6.683, 4.248], [9.866, 1.328, 7.479], [3.804, 6.852, 9.138], [9.06, 6.188, 0.107], [9.87, 9.25, 5.814]], "In": [[2.277, 6.494, 1.218], [3.836, 3.073, 4.294], [5.83, 7.103, 0.81], [2.007, 0.961, 9.102], [6.398, 6.463, 7.508], [10.036, 6.176, 7.447], [1.999, 4.913, 6.733], [0.83, 8.933, 2.784]], "O": [[6.582, 1.157, 6.218], [0.394, 5.496, 0.512], [5.943, 5.208, 1.811], [5.422, 0.285, 3.43], [10.559, 4.978, 5.735], [2.467, 9.311, 5.014], [5.126, 9.862, 5.984], [8.045, 1.768, 9.476], [5.776, 3.702, 9.94], [6.087, 1.872, 0.879], [0.889, 2.992, 0.569], [3.9, 7.798, 0.525], [5.04, 10.388, 0.178], [2.714, 0.275, 7.232], [2.008, 3.733, 5.053], [8.004, 4.727, 4.847], [8.067, 9.323, 5.043], [10.749, 10.295, 4.268], [9.159, 2.167, 4.461], [9.77, 7.176, 9.543], [1.776, 7.021, 3.12], [6.369, 8.818, 2.04], [7.727, 10.554, 0.136], [2.772, 9.93, 2.471], [3.604, 2.668, 2.212], [8.138, 10.673, 2.777], [2.117, 9.65, 9.482], [8.992, 4.354, 10.38], [9.027, 10.604, 6.982], [0.787, 7.547, 7.852], [6.422, 3.727, 7.405], [4.579, 7.82, 3.723], [0.623, 9.777, 6.713], [9.887, 9.721, 9.702], [7.747, 7.559, 0.129], [7.713, 8.173, 7.564], [8.877, 5.541, 1.844], [0.87, 1.804, 3.289], [4.847, 1.405, 8.568], [3.635, 5.233, 8.068], [3.329, 0.941, 4.745], [0.598, 4.651, 8.278], [2.379, 6.731, 5.854], [2.716, 2.95, 9.139], [7.513, 6.826, 3.703], [5.607, 6.637, 9.488], [9.216, 2.118, 1.413], [9.851, 7.384, 5.647], [6.702, 10.152, 8.642], [8.183, 5.544, 8.111], [4.05, 2.842, 6.472], [8.877, 2.862, 7.158], [4.071, 5.128, 3.702], [5.971, 3.294, 4.259], [3.897, 8.198, 7.906], [10.63, 4.445, 3.234], [0.414, 1.768, 6.246], [1.254, 8.426, 0.786], [2.475, 0.789, 0.325], [10.746, 1.381, 9.141], [2.096, 6.591, 9.852], [9.818, 7.894, 2.955], [10.65, 10.745, 1.434], [3.319, 4.776, 0.395], [5.482, 6.096, 5.792]], "Sn": [[9.459, 6.022, 4.048], [6.111, 5.397, 4.043], [10.068, 3.967, 1.341], [7.08, 10.007, 6.628], [9.82, 0.89, 3.002], [1.531, 0.29, 5.467], [0.099, 3.238, 4.81], [4.518, 0.895, 6.552], [8.103, 8.823, 9.46], [1.618, 4.451, 9.998], [7.892, 3.697, 8.833], [3.116, 9.699, 0.48], [6.242, 0.853, 9.863], [9.573, 0.697, 10.706], [6.353, 0.019, 1.76], [4.942, 3.647, 0.995], [4.185, 9.721, 3.992], [2.268, 8.484, 6.883], [4.569, 3.49, 8.31], [7.458, 2.922, 5.623], [7.98, 8.665, 3.178], [0.635, 8.262, 9.718]]}}, "run_times": ["r²SCAN response to a field in our DFT code, 4 runs (101 to 104 atoms): 28 to 35 s each on one H100."]}